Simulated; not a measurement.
{"formula": "Gd3O4Cl", "space_group": "Cmcm", "property": "refractive index and optical absorption", "method": {"name": "r²SCAN by independent particles, moved to HSE06's gap, without excitons, local fields, phonons or spin–orbit coupling", "program": "dft", "known_error": "We have no test on magnets, and in our tests on 54 other crystals with direct gaps over 1.2 eV, it missed the refractive index measured below the gap by 3% on average."}, "notes": ["In a magnet one shift for all transitions is crude, and those within an ion's own shell, which colour many such crystals, are missing. r²SCAN misplaces the f levels of Gd, so the transitions from or to them are unreliable.", "The remaining notes are on the crystal's structure and ground state.", "The gap in r²SCAN is typically 20 to 30% too narrow, by our tests.", "r²SCAN can choose the wrong magnetic order, or give one to a crystal that really has none."], "values": {"refractive_index_at_long_wavelengths": 1.92, "electronic_permittivity": 3.67, "refractive_index_at_589_nm": 1.95, "refractive_index_at_589_nm_by_polarisation": {"along a": 1.95, "along b": 1.94, "along c": 1.96}, "birefringence_at_long_wavelengths": 0.013, "birefringence_at_589_nm": 0.015, "abbe_number": 42, "onset_of_direct_absorption_at_1_per_μm_eV": 5.8, "onset_above_band_gap_eV": 0.37, "onset_of_direct_absorption_at_10_per_μm_eV": 6.09, "direct_absorption_at_589_nm_per_μm": 0, "efficiency_of_an_ideal_solar_cell_0.5_μm_thick_by_direct_absorption_percent": 0.0}, "structure": {"cell": {"a": 4.065, "b": 11.839, "c": 11.799}, "sites": [["Gd", "4c", 0, 0.3746, 0.25], ["Gd", "8f", 0, 0.3235, 0.6006], ["O", "4c", 0, 0.5591, 0.25], ["O", "4c", 0, 0.7977, 0.25], ["O", "8f", 0, 0.2658, 0.0889], ["Cl", "4a", 0, 0, 0]], "relaxed_in": "r²SCAN", "starting_structure": "a calculated one, made by putting other elements into a structure from the Materials Project or the Crystallography Open Database and relaxing it with the learned potential PET-OMat"}, "ground_state": {"method": "r²SCAN", "program": "dft", "energy_above_hull_meV_per_atom": 8, "magnetic_order": "antiferromagnetic"}, "notes_on_the_results": {"notes": ["Every transition is moved up by 1.00 eV, which makes the least direct gap 5.44 eV, as in HSE06. That is also its band gap.", "The transition across r²SCAN's least direct gap, at Γ, is weak: its Kane energy 2|p|²/m is 0.02 eV, as a mean over polarisations (0.07 along a, 0.00 along b and 0.00 along c). The first transition at that point whose mean Kane energy is 1 eV or more lies 0.74 eV higher.", "Direct absorption that is under 1 per μm, but can still matter in a thick piece, begins at the least direct gap of 5.44 eV.", "Some polarisation reaches 1 per μm at 5.76 eV, and at 5.95 eV all of them do, a spread of 0.19 eV. By axis, it is first reached at 5.86 eV along a, 5.95 eV along b and 5.76 eV along c.", "Up to 12 eV, the mean ε₂, smoothed by 0.1 eV, has a peak of 6.0 at 9.9 eV.", "The onsets share the error of HSE06's gap. In our tests on crystals other than halides to which it gave 4 to 6 eV, HSE06 missed 14 measured band gaps by 0.4 eV on average, nearly always too narrow, and 28 edges of absorption by as much, either way."]}, "run_times": {"this_property": ["HSE06 single point with band energies (16 atoms, 24 k-points, bands at 6 k-points, spin-polarised): 68 s on 16 vCPUs (Intel Xeon).", "r²SCAN single point with independent-particle optics (16 atoms, 180 k-points, 90-point k-mesh for the optics, 214 bands, k·p interpolation between the k-points, spin-polarised): 2.0 min on 16 vCPUs (Intel Xeon).", "r²SCAN single point with independent-particle optics (16 atoms, 180 k-points, 1 k-point for the optics, 103 empty bands, spin-polarised): 2.4 min on 16 vCPUs (Intel Xeon).", "Together these used 88 vCPU-minutes."]}}